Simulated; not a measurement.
{"formula": "Al", "space_group": "P6_3/mmc", "property": "dilute substitutional solute", "of": {"solute": "Mo"}, "method": {"name": "r²SCAN supercell, relaxed in a fixed cell and corrected for its strain", "program": "dft", "known_error": "In pure non-magnetic metals, plain r²SCAN missed 22 measured heats of solution by 0.13 eV on average and up to 0.5, 32 changes of volume by 0.6 Å³ and up to 3.8, with transition metals' the worst, and 18 bindings with a vacancy by 0.07 eV and up to 0.2, and all three heats at saturation were 0.3 to 0.7 eV too high."}, "notes": ["One atom of Mo took the place of one of Al in a supercell of 48 atoms that repeats every 9.3 Å, and the atoms were relaxed in the fixed cell."], "caution": "The crystal's structure or ground state is in some doubt; see the notes after the results.", "structure": {"cell": {"a": 2.818, "c": 4.658}, "sites": [["Al", "2c", "1/3", "2/3", 0.25]], "relaxed_in": "r²SCAN", "starting_structure": "a calculated one from the Materials Cloud three-dimensional crystals database, as copied in the data set Massive Atomic Diversity"}, "values": {"replaces": "Al", "heat_of_solution_from_its_element_eV": -0.74, "the_same_with_the_replaced_atom_put_in_its_reference_form_eV": -0.78, "heat_of_solution_at_saturation_eV": null, "change_of_volume_Å3_per_solute_atom": -5.5, "strongest_binding_with_a_neighbouring_vacancy_eV": -0.17}, "ground_state": {"method": "r²SCAN", "program": "dft", "energy_above_hull_meV_per_atom": 39, "magnetic_order": "none"}, "notes_on_the_results": {"notes": ["Its heat of solution is −0.74 eV, counted from bcc Mo (space group Im-3m), so dissolving it gives off heat. At saturation the heat is 0.86 eV, with a chemical potential, counted from the element at 0 K, of −1.60 eV for Mo, in equilibrium with elemental Al and solid MoAl₅ from the Materials Project. The higher the heat at saturation, the less dissolves. The host lies 39 meV per atom above the reference form of its element. The replaced atom is counted as joining the host itself, but the solute's chemical potential at saturation is the one beside that form, so where a compound sets it, that heat is lower than it would be beside the host. The heat at saturation isn't settled for this form of the host, and is only for information.", "Relaxing moves the nearest atoms: 12 Al by 0.05 Å inwards. The Mo stays on the site, and as nearest neighbours has 12 Al at 2.78 Å. By the cell's stress and the host's bulk modulus, each atom of Mo would shrink the crystal by 5.5 Å³, or 34% of a mean atom's volume. The Mo has next to no moment.", "Its binding energy with a vacancy of Al at 2.82 Å is −0.17 eV, so they repel. There the Mo moves 0.14 Å away from the empty site. With other neighbours it is −0.17 eV for Al at 2.84 Å. Each is counted from the solute and the vacancy in cells of their own, with every cell corrected for its strain.", "No site between the atoms was calculated. Each cell was relaxed again after the Mo, or a lone vacancy's neighbour, had been pushed 0.3 Å off its place, so that no symmetry could hold it. That gained no more than 0.02 eV. A lower form may still have been missed. Zero-point motion and the entropy of vibrations are left out.", "The remaining notes are on the crystal's structure and ground state.", "Another structure of this formula, a measured one (COD 9012002) in space group Fm-3m, lies 38 meV per atom below the crystal."]}, "run_times": {"this_property": ["Choice of a supercell: 3 s on 16 vCPUs (AMD EPYC).", "r²SCAN single point, 3 runs (2 atoms, 6,048 k-points): 6 s each on 4 vCPUs (AMD EPYC), summing to 18 s.", "r²SCAN single point, 7 runs: from 18 s (48 atoms, 3×3×3 k-mesh, spin-polarised) to 71 s (47 atoms, 252 k-points) on 16 vCPUs (AMD EPYC), summing to 4.8 min.", "r²SCAN relaxation in a fixed cell, 12 runs (3×3×3 k-mesh): from 11 s (47 atoms, 4 steps) to 34 s (47 atoms, 6 steps) on 16 vCPUs (AMD EPYC), summing to 4.4 min.", "Together these used 2.5 vCPU-hours.", "Its runs, timed or not, include those on the perfect crystal, but not any shared ones behind its elements' energies and its competing phases."]}}